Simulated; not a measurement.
{"material": "amorphous SiO₂/largely crystalline HfO₂ with an oxide layer of 50% Ce and 50% Gd, at 10.9×10¹⁴ cations/cm²", "family": "thinner and thicker dipole layers between amorphous silica and largely crystalline hafnia", "design": {"dopant": "Ce", "codopant": "Gd", "share": 50, "cations": 12}, "added_cations_1e14_per_cm2": {"Ce": 5.44, "Gd": 5.44}, "method": "Learned potentials made this structure. NEP89 quenched the two films, and PET-MAD relaxed them, and then, with every mass set to 25 u, melted the middle of the stack at 5000 K, held it at 3200 K for 4.5 ps, cooled it to 1400 K in 9 ps and then to 100 K, and relaxed it. r²SCAN in VASP at 420 eV (PAW, Γ point, dipole correction) then relaxed it for up to 12 steps, towards 0.12 eV/Å. Atoms tagged 0 stayed where the potentials put them, and those tagged 2 moved as one body. A threshold shift is the vacuum step of a blank, which is the same stack with a layer of HfO₂, less this stack's. The learned potential is poor for open 4f shells, so it melted Y in place of Gd, and only the DFT relaxation tells the two apart. There Gd is trivalent, with its 4f electrons held in the core, so their levels are left out of the gap. Our DFT code has no PAW file of Eu, Gd or Yb with 4f in the core, so VASP calculated these cells. The undoped ones are our DFT code's. The blank's layer has as many cations as this one. What HSE06 adds to the blank is taken from a blank with eight. No cell was tested for whether bonds still join the silica to the hafnia.", "check_against_measurements": "At this dose the method failed its check. With La, Al and Y, mean shifts from the blank were 0.37 V off, where predicting no shift gives 0.29, though the three came out in the measured order. From the stack with no layer, which wasn't the check's zero, they were 0.20 V off. The measured values were interpolated or scaled from other doses, and the other elements and quantities are unchecked at this one. No measured shift was compared for Ce. Measured with Gd alone, in other stacks: about −0.35 V from a cap of unknown dose, though +0.11 V without the gate's silicon overlayer (Caraveo-Frescas et al., Applied Physics Letters, 2012).", "limits": "There is no silicon channel, gate metal or fixed charge, and the layer was put at the interface by hand. The potentials have no explicit long-range electrostatics. PET-MAD's energies favour large dipoles more than r²SCAN's do, so it probably exaggerates differences between layers. The slab's free faces can set its gap. The melt's height is fixed by an assumed volume for each oxide, which the added thickness mostly repeats.", "note": "This is one small glass. Its step scatters from glass to glass by 0.6 to 1.2 V, depending on the layer, so only the mean of many is a prediction. A state's shares are of its weight inside VASP's PAW spheres, and another division would give other shares.", "zero_of_the_shifts": "The blank only adds HfO₂ to HfO₂, which should shift nothing, yet its vacuum step lies 0.41 ± 0.05 V from that of the stack with no layer, for an unknown cause. So the zero of these shifts is unsure by about that much, and those from the blank were mostly more negative than the measured ones.", "threshold_shift_of_all_cells_V": {"mean": -0.702, "standard_error": 0.07, "cells": 125, "mean_from_the_stack_with_no_layer": -0.285}, "r2SCAN": {"vacuum_step_hafnia_less_silica_eV": -0.362, "slab_gap_eV": 1.462, "highest_filled_state_shares": {"O": 0.8, "Si": 0.0, "Hf": 0.05, "Gd": 0.02, "Ce": 0.13}, "lowest_empty_state_shares": {"O": 0.02, "Si": 0.0, "Hf": 0.0, "Gd": 0.0, "Ce": 0.98}, "threshold_shift_V": -1.096, "largest_force_left_eV_per_angstrom": 0.322, "dopants": {"Ce": {"effective_coordination_number": 4.78, "oxygen_bond_angstrom": 2.219, "share_of_its_oxygens_on_Si": 0.16, "share_of_its_oxygens_on_Hf": 0.56}, "Gd": {"effective_coordination_number": 6.33, "oxygen_bond_angstrom": 2.323, "share_of_its_oxygens_on_Si": 0.22, "share_of_its_oxygens_on_Hf": 0.67}}, "Si_O_Si_bridges": 44, "oxygens_on_one_Si": 8, "O_O_bonds": 0}, "structure_from_the_learned_potentials": {"cell_angstrom": [10.5, 10.5, 31.0], "elements": "O O O O O O O O O Si O O Si Si O Si Si Si O O O O O O O Si O O O O O Si O O O O O O O O O O Si Si Si O Si O O O Si O O O Si Si O O Si Si Si O Si O Si Si O O Si O Si Si O Hf O O O O O O O Hf Hf O O O Hf Hf O Hf O O O Hf Hf O Hf O O O Hf O O O O O O Hf O O O O Hf O O Hf O Hf Hf O O O O Hf O Hf O O O O O Hf O Hf Hf O Hf Hf O Hf O Hf O O O Gd O O Gd O O O Gd Ce O Gd O O O O O O O Gd O Ce Gd O O Ce O O Ce Ce O Ce O", "tags": "100100010010101110101101110110001101111000110010000000101110111110110000222121121221112121122211111112121211212221111122122112111222221221222122111111111111111111111111111111111", "positions_angstrom": [[5.33, 7.479, 13.132], [7.977, 2.748, 7.038], [0.426, 9.484, 7.62], [5.005, 6.971, 18.062], [2.584, 2.646, 5.91], [4.185, 0.449, 6.371], [9.515, 9.741, 5.433], [1.748, 5.538, 10.12], [2.039, 4.202, 7.936], [7.746, 1.691, 8.233], [10.134, 10.279, 12.332], [6.371, 1.012, 7.776], [2.416, 0.92, 9.677], [0.568, 9.525, 5.994], [3.845, 3.692, 16.107], [5.277, 5.036, 9.858], [1.699, 6.244, 11.584], [9.56, 9.828, 8.408], [5.527, 0.476, 10.104], [1.297, 8.131, 5.496], [8.57, 6.138, 10.305], [3.342, 1.88, 10.625], [8.597, 4.931, 5.796], [8.541, 8.211, 12.063], [7.524, 2.083, 9.819], [4.333, 2.585, 11.705], [0.085, 3.268, 6.408], [3.7, 7.392, 15.281], [5.058, 8.647, 10.88], [8.351, 9.051, 7.652], [9.152, 0.88, 8.238], [5.559, 10.349, 7.029], [3.656, 2.657, 13.19], [0.334, 7.138, 11.421], [2.138, 6.81, 7.672], [1.01, 0.924, 10.468], [9.452, 9.41, 9.948], [5.838, 1.963, 12.049], [10.274, 4.581, 18.492], [9.245, 4.48, 8.38], [2.243, 1.184, 8.062], [7.773, 6.522, 7.747], [9.256, 6.771, 11.626], [4.72, 7.301, 11.664], [9.147, 3.828, 6.872], [1.614, 5.299, 5.613], [2.501, 1.956, 14.187], [8.038, 7.598, 5.41], [1.598, 0.23, 5.66], [6.657, 4.666, 9.007], [1.607, 3.85, 6.418], [4.051, 5.562, 8.93], [10.165, 6.702, 6.776], [6.602, 9.758, 5.889], [6.689, 1.206, 10.893], [1.216, 6.734, 6.337], [7.176, 7.537, 19.561], [5.627, 6.224, 10.886], [4.687, 9.672, 9.737], [2.69, 1.112, 6.493], [5.167, 6.893, 14.65], [3.105, 7.096, 11.73], [8.963, 9.655, 11.455], [3.103, 9.952, 9.76], [0.552, 1.094, 12.044], [8.066, 5.465, 8.928], [4.728, 3.91, 10.88], [7.64, 0.116, 11.664], [8.619, 6.443, 6.374], [5.19, 9.317, 8.261], [2.451, 5.576, 8.684], [8.099, 9.102, 6.04], [5.596, 4.007, 23.772], [4.126, 7.507, 25.16], [2.831, 2.26, 25.534], [9.918, 0.836, 20.72], [5.273, 9.257, 25.585], [6.933, 9.201, 21.848], [6.561, 1.234, 15.348], [8.126, 4.008, 23.582], [9.391, 5.859, 21.696], [6.713, 5.757, 24.063], [1.462, 2.26, 24.06], [7.217, 0.384, 19.661], [9.914, 7.386, 19.807], [0.849, 8.226, 14.221], [1.463, 9.259, 24.057], [3.11, 3.74, 18.009], [0.024, 2.257, 25.586], [3.061, 0.702, 21.456], [7.249, 2.218, 21.863], [2.832, 9.262, 25.532], [2.83, 5.763, 25.533], [4.126, 0.507, 25.162], [8.168, 4.138, 21.518], [1.755, 2.27, 21.883], [3.097, 3.98, 21.427], [4.306, 1.89, 18.081], [6.683, 9.339, 17.631], [6.926, 5.867, 21.942], [5.737, 9.304, 19.597], [2.876, 7.509, 23.575], [6.944, 5.267, 17.09], [5.271, 5.756, 25.585], [4.77, 0.207, 20.604], [8.081, 5.76, 25.539], [9.456, 9.135, 21.618], [3.147, 7.657, 17.79], [0.346, 4.009, 23.773], [2.04, 0.519, 19.623], [0.347, 7.509, 23.772], [0.025, 9.259, 25.585], [9.377, 7.508, 25.165], [8.873, 7.126, 16.777], [4.686, 7.944, 20.658], [0.301, 5.548, 20.267], [2.135, 9.188, 16.824], [6.928, 7.32, 17.359], [4.125, 4.006, 25.163], [8.126, 0.508, 23.58], [4.085, 9.48, 18.341], [8.083, 2.26, 25.54], [8.128, 7.507, 23.581], [2.871, 0.578, 17.646], [9.939, 0.194, 18.19], [6.714, 2.259, 24.065], [4.285, 2.419, 21.489], [2.124, 7.38, 19.552], [4.121, 5.677, 21.652], [2.876, 0.509, 23.576], [5.598, 0.509, 23.773], [9.379, 0.507, 25.164], [0.348, 0.508, 23.769], [1.462, 5.76, 24.059], [3.002, 7.397, 21.459], [5.273, 2.258, 25.59], [6.714, 9.258, 24.062], [8.169, 0.358, 21.483], [5.6, 7.508, 23.772], [9.376, 4.008, 25.166], [8.082, 9.261, 25.538], [8.292, 7.514, 21.352], [2.874, 4.009, 23.578], [0.024, 5.759, 25.587], [5.105, 5.299, 14.62], [5.638, 5.861, 20.073], [8.434, 9.626, 15.12], [0.193, 5.536, 15.33], [10.115, 4.085, 13.665], [1.724, 2.306, 17.695], [2.55, 5.672, 17.243], [2.009, 9.276, 21.803], [6.178, 3.435, 15.866], [8.038, 0.523, 17.271], [7.063, 4.143, 19.915], [2.625, 9.359, 14.655], [8.419, 3.742, 15.144], [2.884, 0.99, 15.447], [1.61, 5.792, 21.866], [1.592, 5.254, 12.837], [10.271, 2.436, 12.289], [1.776, 0.854, 13.152], [4.58, 9.975, 13.861], [5.824, 2.285, 19.776], [9.073, 5.912, 12.959], [9.569, 7.668, 14.774], [0.451, 2.304, 19.528], [9.938, 3.689, 20.823], [1.509, 3.148, 14.613], [0.303, 9.382, 19.912], [7.31, 2.432, 17.636], [1.893, 4.103, 19.785], [2.618, 5.16, 15.075], [6.516, 10.034, 14.18], [4.401, 4.13, 19.481], [9.092, 4.801, 16.872], [6.377, 7.676, 15.389]]}, "structure_after_r2SCAN": {"cell_angstrom": [10.5, 10.5, 31.0], "elements": "O O O O O O O O O Si O O Si Si O Si Si Si O O O O O O O Si O O O O O Si O O O O O O O O O O Si Si Si O Si O O O Si O O O Si Si O O Si Si Si O Si O Si Si O O Si O Si Si O Hf O O O O O O O Hf Hf O O O Hf Hf O Hf O O O Hf Hf O Hf O O O Hf O O O O O O Hf O O O O Hf O O Hf O Hf Hf O O O O Hf O Hf O O O O O Hf O Hf Hf O Hf Hf O Hf O Hf O O O Gd O O Gd O O O Gd Ce O Gd O O O O O O O Gd O Ce Gd O O Ce O O Ce Ce O Ce O", "tags": "100100010010101110101101110110001101111000110010000000101110111110110000222121121221112121122211111112121211212221111122122112111222221221222122111111111111111111111111111111111", "positions_angstrom": [[5.267, 7.519, 13.121], [7.977, 2.748, 7.038], [0.426, 9.484, 7.62], [5.117, 7.16, 17.964], [2.584, 2.646, 5.91], [4.185, 0.449, 6.371], [9.515, 9.741, 5.433], [1.692, 5.578, 10.084], [2.039, 4.202, 7.936], [7.746, 1.691, 8.233], [10.232, 10.146, 12.329], [6.371, 1.012, 7.776], [2.421, 0.894, 9.669], [0.568, 9.525, 5.994], [3.669, 3.897, 15.881], [5.278, 5.025, 9.847], [1.64, 6.254, 11.559], [9.56, 9.828, 8.408], [5.599, 0.396, 10.164], [1.297, 8.131, 5.496], [8.569, 6.139, 10.298], [3.367, 1.829, 10.605], [8.597, 4.931, 5.796], [8.472, 8.214, 12.027], [7.525, 2.087, 9.812], [4.351, 2.575, 11.662], [0.085, 3.268, 6.408], [3.856, 7.469, 15.341], [5.03, 8.554, 10.817], [8.351, 9.051, 7.652], [9.152, 0.88, 8.238], [5.559, 10.349, 7.029], [3.66, 2.71, 13.121], [0.294, 7.191, 11.433], [2.138, 6.81, 7.672], [1.014, 0.895, 10.446], [9.455, 9.404, 9.942], [5.868, 2.001, 12.026], [10.384, 4.642, 18.356], [9.245, 4.48, 8.38], [2.243, 1.184, 8.062], [7.773, 6.522, 7.747], [9.216, 6.786, 11.63], [4.69, 7.256, 11.664], [9.147, 3.828, 6.872], [1.614, 5.299, 5.613], [2.5, 2.051, 14.111], [8.038, 7.598, 5.41], [1.598, 0.23, 5.66], [6.657, 4.666, 9.007], [1.607, 3.85, 6.418], [4.051, 5.562, 8.93], [10.165, 6.702, 6.776], [6.602, 9.758, 5.889], [6.734, 1.205, 10.919], [1.216, 6.734, 6.337], [7.328, 7.669, 19.388], [5.613, 6.156, 10.939], [4.702, 9.649, 9.744], [2.69, 1.112, 6.493], [5.242, 6.867, 14.621], [3.071, 7.055, 11.736], [8.994, 9.635, 11.459], [3.119, 9.934, 9.749], [0.553, 1.033, 12.022], [8.066, 5.465, 8.928], [4.708, 3.861, 10.781], [7.73, 0.162, 11.695], [8.619, 6.443, 6.374], [5.19, 9.317, 8.261], [2.451, 5.576, 8.684], [8.099, 9.102, 6.04], [5.728, 4.164, 23.555], [4.258, 7.665, 24.942], [2.962, 2.418, 25.317], [10.058, 0.948, 20.531], [5.404, 9.415, 25.368], [7.075, 9.353, 21.628], [6.745, 1.157, 15.344], [8.257, 4.166, 23.365], [9.524, 6.014, 21.512], [6.844, 5.915, 23.846], [1.594, 2.418, 23.842], [7.407, 0.472, 19.435], [10.057, 7.509, 19.613], [1.168, 7.821, 14.369], [1.595, 9.417, 23.84], [3.204, 3.971, 17.857], [0.156, 2.415, 25.369], [3.253, 0.852, 21.268], [7.41, 2.363, 21.635], [2.963, 9.42, 25.315], [2.961, 5.921, 25.316], [4.258, 0.665, 24.945], [8.331, 4.291, 21.332], [1.914, 2.408, 21.63], [3.249, 4.137, 21.247], [4.587, 2.156, 17.68], [6.862, 9.384, 17.422], [7.076, 6.0, 21.75], [5.902, 9.43, 19.417], [3.008, 7.667, 23.358], [6.811, 5.3, 17.007], [5.403, 5.914, 25.368], [4.938, 0.398, 20.341], [8.212, 5.918, 25.322], [9.598, 9.266, 21.426], [3.3, 7.849, 17.611], [0.478, 4.167, 23.556], [2.279, 0.65, 19.438], [0.479, 7.667, 23.555], [0.156, 9.416, 25.368], [9.509, 7.666, 24.948], [8.938, 6.973, 16.739], [4.817, 8.138, 20.498], [0.425, 5.688, 20.084], [2.28, 9.397, 16.709], [7.035, 7.361, 17.248], [4.257, 4.164, 24.946], [8.258, 0.666, 23.363], [4.306, 9.672, 18.103], [8.214, 2.418, 25.323], [8.259, 7.665, 23.364], [3.118, 0.762, 17.47], [10.145, 0.172, 18.015], [6.845, 2.417, 23.848], [4.437, 2.57, 21.33], [2.284, 7.65, 19.377], [4.24, 5.842, 21.476], [3.008, 0.667, 23.359], [5.73, 0.667, 23.556], [9.51, 0.665, 24.946], [0.479, 0.666, 23.552], [1.593, 5.918, 23.842], [3.141, 7.564, 21.276], [5.404, 2.415, 25.372], [6.846, 9.416, 23.845], [8.327, 0.483, 21.287], [5.732, 7.665, 23.555], [9.508, 4.166, 24.949], [8.213, 9.419, 25.321], [8.45, 7.656, 21.168], [3.005, 4.167, 23.361], [0.155, 5.917, 25.37], [5.227, 5.292, 14.52], [5.772, 5.987, 19.904], [8.67, 9.49, 15.042], [0.131, 5.427, 15.316], [9.975, 3.983, 13.614], [1.945, 2.454, 17.593], [2.583, 5.881, 17.174], [2.157, 9.44, 21.616], [6.058, 3.398, 15.781], [8.246, 0.565, 17.131], [7.295, 4.303, 19.678], [2.714, 9.405, 14.535], [8.291, 3.739, 15.053], [2.982, 1.102, 15.336], [1.74, 5.97, 21.66], [1.479, 5.21, 12.752], [10.156, 2.302, 12.242], [1.809, 0.878, 13.098], [4.716, 10.032, 13.841], [5.996, 2.426, 19.585], [9.042, 5.918, 12.951], [9.715, 7.492, 14.817], [0.632, 2.44, 19.43], [10.119, 3.853, 20.721], [1.429, 3.167, 14.504], [0.514, 9.487, 19.741], [7.658, 2.582, 17.485], [2.047, 4.318, 19.616], [2.384, 5.376, 14.998], [6.646, 9.918, 14.214], [4.527, 4.232, 19.335], [8.902, 4.577, 16.958], [6.524, 7.639, 15.269]]}, "run_times": ["melt and quench of 2 cells with the learned potential PET-MAD, 64 runs (177 atoms): 2,506 to 5,642 s each on 4 vCPUs (AMD EPYC, Intel Xeon).", "r²SCAN relaxation in VASP, 128 runs (177 atoms): 2,319 to 20,330 s each on 16 vCPUs (AMD EPYC, Intel Xeon).", "HSE06 single point in VASP, 4 runs (177 atoms): 1,984 to 5,320 s each on 16 vCPUs (AMD EPYC)."]}